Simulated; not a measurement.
{"formula": "Sc2O2Se", "space_group": "P-3m1", "property": "electric field gradients and quadrupole couplings", "method": {"name": "r²SCAN", "program": "dft", "known_error": "In our tests on 74 crystals, 83 quadrupole couplings of various elements lay typically 10% from the measured ones, and within 25% four times in five, though small ones can be far off."}, "notes": ["The gradients are for atoms at rest. Vzz is the tensor's principal value of largest size. A coupling is the size of eQVzz/h, for the isotope's tabulated quadrupole moment Q (Stone, IAEA, INDC(NDS)-0833, 2021).", "The remaining notes are on the crystal's structure and ground state.", "The gap in r²SCAN is typically 20 to 30% too narrow, by our tests."], "caution": "The crystal's structure or ground state is in some doubt; see the notes after the results.", "values": {"sites": {"Sc": {"Vzz_1e21_V_per_m2": -0.028, "asymmetry": 0.0, "Vzz_axis": "along c (towards a neighbouring O)", "isotope": "45Sc", "quadrupole_coupling_size_MHz": 0.15, "highest_NQR_line_MHz": 0.032}, "O": {"Vzz_1e21_V_per_m2": -2.11, "asymmetry": 0.0, "isotope": "17O", "quadrupole_coupling_size_MHz": 1.31, "highest_NQR_line_MHz": 0.392}, "Se": {"Vzz_1e21_V_per_m2": 7.23, "asymmetry": 0.0}}}, "structure": {"cell": {"a": 3.58, "c": 6.451}, "sites": [["Sc", "2d", "1/3", "2/3", 0.296], ["O", "2d", "1/3", "2/3", 0.6256], ["Se", "1a", 0, 0, 0]], "relaxed_in": "r²SCAN", "starting_structure": "a calculated one from the Alexandria database"}, "ground_state": {"method": "r²SCAN", "program": "dft", "energy_above_hull_meV_per_atom": 11, "magnetic_order": "none"}, "notes_on_the_results": {"notes": ["The remaining notes are on the crystal's structure and ground state.", "Another structure of this formula, one built by analogy with a form of Sc₂O₂S, in space group P6_3/mmc, lies 11 meV per atom below the crystal."]}, "run_times": {"this_property": ["r²SCAN single point with electric field gradients (5 atoms, 648 k-points): 5 s on 4 vCPUs (AMD EPYC)."]}}